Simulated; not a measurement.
{"formula": "SrSnN", "space_group": "P4/nmm", "property": "Mössbauer parameters", "of": {"nucleus": "119Sn"}, "method": {"name": "r²SCAN", "program": "dft", "known_error": "In our tests its isomer shifts missed 27 measured ones by 0.12 mm/s on average, and its splittings were typically a quarter off, and too large for tin(II)."}, "notes": ["The parameters are for atoms at rest. Velocities are for the γ ray of 23.87 keV. The splitting has the sign of eQVzz, for the excited level's tabulated quadrupole moment Q of −132 mb (Stone, IAEA, INDC(NDS)-0833, 2021).", "The isomer shift is against CaSnO₃ or SnO₂, from the density at the nucleus by a straight line that is fitted to the measured shifts of 27 sites. How well it ranks similar crystals hasn't been tested.", "Spin–orbit coupling is left out, which can move the gradients at and beside Sn. In our tests it moved some heavy elements' by next to nothing, and Bi's in Bi₂Se₃ by over half."], "values": {"sites": {"Sn": {"isomer_shift_mm_per_s": 2.06, "quadrupole_splitting_mm_per_s": 1.57, "Vzz_1e21_V_per_m2": -19.0, "asymmetry": 0, "Vzz_axis": "along c (towards a neighbouring N)"}}}, "structure": {"origin_choice": 2, "cell": {"a": 4.007, "c": 7.908}, "sites": [["Sr", "2c", 0.25, 0.25, 0.1494], ["Sn", "2c", 0.25, 0.25, 0.574], ["N", "2c", 0.25, 0.25, 0.8334]], "relaxed_in": "r²SCAN", "starting_structure": "a calculated one from the Alexandria database"}, "ground_state": {"method": "r²SCAN", "program": "dft", "energy_above_hull_meV_per_atom": 53, "magnetic_order": "none"}, "notes_on_the_results": {"notes": ["By Löwdin's projections, Sn's valence shell holds 1.32 s and 2.36 p electrons, of which the p orbital along the axis of Vzz holds 0.76 electrons, and the two across it 0.80 each on average. These counts move charge from anions to cations, so they compare only between sites with like neighbours, and to about 0.03 electron. In our tests an imbalance of under 0.2 electron followed the gradient poorly. In a few test crystals an s electron was worth about +3.6 mm/s of shift, and a p electron −0.4."]}, "run_times": {"this_property": ["r²SCAN single point with electric field gradients (6 atoms, 3,150 k-points): 8 s on 16 vCPUs (AMD EPYC).", "r²SCAN single point with electric field gradients (6 atoms, 1,440 k-points): 11 s on 4 vCPUs (AMD EPYC).", "r²SCAN single point (6 atoms, 720 k-points): 10 s on 4 vCPUs (AMD EPYC).", "Together these used 3.5 vCPU-minutes."]}}